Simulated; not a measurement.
{"formula": "CaPtAl", "space_group": "Pbcm", "property": "relaxed structure and formation energy", "method": {"name": "r²SCAN", "program": "our DFT code", "known_error": "On alloys and other crystals with few anions or none in our tests, it missed measured formation enthalpies by 0.05 eV per atom and volumes by 1.5% on average. Its competing phases and elements may have used any of our builds. Put on one zero, their energies agreed within 0.13 meV per atom in nine of ten, but about one magnetic run in fifty ended in another state."}, "notes": ["A learned potential took the relaxation's first steps, and DFT finished it. No distortion of lower symmetry was looked for, except any that an order of spins or orbitals brings, so the crystal may be unstable against one.", "The values with spin–orbit coupling rest on a further run, with no atom moved. All the others leave it out. In our tests on six compounds, our DFT code and VASP differed by 0.01 eV per atom on average in the coupling's effect on the formation energy.", "The hull is built from a list of measured and predicted phases of these elements, in the same method. Most of those were relaxed by a learned potential and then loosely by DFT, which in a few left the potential's cell as it was.", "In our tests the cohesive energies of 22 transition metals missed by 0.4 eV per atom on average, and a compound carries its elements' errors in proportion.", "The states at the Fermi level are averaged over about 0.1 eV.", "The formation energy is relative to fcc Ca, fcc Pt and fcc Al."], "values": {"formation_energy_eV_per_atom": -1.023, "energy_above_hull_meV_per_atom": 10, "cohesive_energy_eV_per_atom": 4.81, "band_gap_eV": 0.0, "states_at_fermi_level_per_eV_per_atom": 0.39, "unenhanced_sommerfeld_coefficient_mJ_per_K2_per_mol_of_atoms": 0.91, "density_g_per_cm3": 6.98, "volume_Å3_per_atom": 20.78, "magnetic_order": "none", "formation_energy_with_spin_orbit_eV_per_atom": -1.004, "band_gap_with_spin_orbit_eV": 0.0, "states_at_fermi_level_with_spin_orbit_per_eV_per_atom": 0.39, "dimensions_of_bonding": 3, "is_polar": false, "nearest_neighbours_Å": {"Pt–Al": 2.53, "Ca–Pt": 3.0}, "neighbours": {"Ca": "5 Pt at 3.00 to 3.15 Å, 6 Al (2 at 3.20, 2 at 3.40 and 2 at 3.71 Å) and 4 Ca (2 at 3.54 and 2 at 3.66 Å)", "Pt": "4 Al (2 at 2.53 and 2 at 2.60 Å) and 5 Ca at 3.00 to 3.15 Å", "Al": "4 Pt (2 at 2.53 and 2 at 2.60 Å), 2 Al at 2.82 Å and 6 Ca (2 at 3.20, 2 at 3.40 and 2 at 3.71 Å)"}, "shortest_distances_of_other_pairs_Å": {"Pt–Pt": 3.31}, "lowest_mixture_of_other_formulas": [{"formula": "Ca2Pt2Al", "space_group": "C2/c", "share_of_atoms": 0.556, "formation_energy_eV_per_atom": -1.086, "structure_is_from": "the Materials Project"}, {"formula": "CaPtAl2", "space_group": "Cmcm", "share_of_atoms": 0.444, "formation_energy_eV_per_atom": -0.933, "structure_is_by_analogy": true}], "energy_above_that_mixture_meV_per_atom": -5}, "measured": ["Measured on CaAlPt (Pnma): volume 19.82 Å³/atom (293 K, diffraction)."], "structure": {"cell": {"a": 5.844, "b": 7.572, "c": 5.634}, "sites": [["Ca", "4d", 0.1356, 0.0958, 0.25], ["Pt", "4d", 0.3537, 0.4767, 0.25], ["Al", "4c", 0.5839, 0.25, 0]], "relaxed_in": "r²SCAN", "before_relaxation": {"source": "a calculated one from the Alexandria database", "space_group": "Pbcm", "cell": {"a": 5.886, "b": 7.53, "c": 5.715}, "sites": [["Ca", "4d", 0.1361, 0.0956, 0.25], ["Pt", "4d", 0.3502, 0.4747, 0.25], ["Al", "4c", 0.5856, 0.25, 0]]}}, "notes_on_the_results": {"notes": ["The crystal lies 10 meV per atom above another structure of this formula, a measured one (COD 2230981) in space group Pnma. That structure has a formation energy of −1.034 eV per atom and 19.9 Å³ per atom, and is listed with 12 atoms in its primitive cell. On its own mesh of k-points, that structure's gap is zero in r²SCAN.", "The relaxed crystal is itself among the listed phases, one built by analogy with a form of CaPdAl.", "No lower state came from starting with parallel or opposed spins."]}, "run_times": {"relaxation_and_ground_state": ["The learned potential PET-MAD, first guess at the structure, which DFT may not use (12 atoms): 13 s on 4 vCPUs (AMD EPYC).", "Our DFT code, r²SCAN single point, 8 runs (12 atoms): from 17 s (160 k-points, light settings) to 49 s (144 k-points, spin-polarised, light settings) on 4 vCPUs (Intel Xeon), summing to 4.2 min.", "Our DFT code, r²SCAN single point, 4 runs: from 9 s (12 atoms, 144 k-points, spin-polarised, light settings) to 39 s (24 atoms, 80 k-points, spin-polarised, light settings) on 16 vCPUs (Intel Xeon), summing to 83 s.", "Our DFT code, r²SCAN relaxation (12 atoms, 150 k-points, 5 steps): 13 s on 16 vCPUs (Intel Xeon).", "Our DFT code, r²SCAN single point with band energies (12 atoms, 200 k-points, bands at 180 k-points): 20 s on 16 vCPUs (Intel Xeon).", "Our DFT code, r²SCAN single point with density of states (12 atoms, 90 k-points, 720-point k-mesh for the density of states): 10 s on 16 vCPUs (Intel Xeon).", "Our DFT code, r²SCAN+SOC single point with density of states (12 atoms, 90 k-points, 720-point k-mesh for the density of states): 50 s on 16 vCPUs (Intel Xeon).", "Together these used 65 vCPU-minutes."]}}